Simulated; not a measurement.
{"formula": "La4Sb3O4", "space_group": "Amm2", "property": "relaxed structure and formation energy", "method": {"name": "r²SCAN", "program": "dft", "known_error": "On oxides and halides in our tests, it missed measured formation enthalpies by 0.07 eV per atom and volumes by 1% on average. Its competing phases and elements may have used one too. Put on one zero, their energies agreed within 0.13 meV per atom in nine of ten, but about one magnetic run in fifty ended in another state."}, "notes": ["A learned potential took the relaxation's first steps, and DFT finished it. No distortion of lower symmetry was looked for, except any that an order of spins or orbitals brings, so the crystal may be unstable against one.", "The values with spin–orbit coupling rest on a further run, with no atom moved. All the others leave it out.", "The hull is built from a list of measured and predicted phases of these elements, in the same method. Most of those were relaxed by a learned potential and then loosely by DFT, which in a few left the potential's cell as it was.", "The states at the Fermi level are averaged over about 0.1 eV.", "A label such as La1 counts that element's sites, in the structure's order.", "The formation energy is relative to double hcp La, rhombohedral Sb and O₂ molecules.", "Our list of phases has no other structure of this formula, so none was compared."], "structure": {"cell": {"a": 8.481, "b": 4.175, "c": 14.655}, "sites": [["La", "2a", 0, 0, 0], ["La", "2b", 0.5, 0, 0.0155], ["La", "4c", 0.2404, 0, 0.6651], ["Sb", "2a", 0, 0, 0.2974], ["Sb", "4c", 0.3137, 0, 0.3586], ["O", "2a", 0, 0, 0.5766], ["O", "2b", 0.5, 0, 0.6017], ["O", "4c", 0.2453, 0, 0.0854]], "relaxed_in": "r²SCAN", "before_relaxation": {"source": "a calculated one, made by putting other elements into a structure from the Materials Project or the Crystallography Open Database and relaxing it with the learned potential PET-OMat", "space_group": "Amm2", "cell": {"a": 8.505, "b": 4.176, "c": 14.733}, "sites": [["La", "2a", 0, 0, 0], ["La", "2b", 0.5, 0, 0.0156], ["La", "4c", 0.24, 0, 0.6643], ["Sb", "2a", 0, 0, 0.3011], ["Sb", "4c", 0.3205, 0, 0.3558], ["O", "2a", 0, 0, 0.5765], ["O", "2b", 0.5, 0, 0.6005], ["O", "4c", 0.2447, 0, 0.085]]}}, "values": {"formation_energy_eV_per_atom": -2.693, "energy_above_hull_meV_per_atom": 8, "cohesive_energy_eV_per_atom": 5.85, "band_gap_eV": 0.0, "states_at_fermi_level_per_eV_per_atom": 0.13, "unenhanced_sommerfeld_coefficient_mJ_per_K2_per_mol_of_atoms": 0.3, "density_g_per_cm3": 6.3, "volume_Å3_per_atom": 23.59, "magnetic_order": "none", "formation_energy_with_spin_orbit_eV_per_atom": -2.697, "band_gap_with_spin_orbit_eV": 0.0, "states_at_fermi_level_with_spin_orbit_per_eV_per_atom": 0.13, "dimensions_of_bonding": 3, "is_polar": true, "nearest_neighbours_Å": {"La–O": 2.37, "Sb–Sb": 2.81}, "neighbours": {"La1": "4 O (2 at 2.37 and 2 at 2.43 Å), 2 Sb at 3.63 Å and 4 La at 3.79 Å [4 more Sb at 3.97 Å]", "La2 and La3": "4 O at 2.39 to 2.44 Å, 4 Sb at 3.48 to 3.58 Å and 4 La at 3.74 to 3.79 Å", "Sb1": "2 Sb at 2.81 Å (143° apart) and 6 La (4 at 3.50 and 2 at 3.63 Å)", "Sb2": "2 Sb at 2.81 and 3.16 Å (161° apart) and 4 La (2 at 3.48 and 2 at 3.58 Å) [2 more La at 3.97 Å]", "O1, O2 and O3": "4 La at 2.37 to 2.44 Å"}, "lowest_mixture_of_other_formulas": [{"formula": "La2SbO2", "space_group": "Cmce", "share_of_atoms": 0.909, "formation_energy_eV_per_atom": -2.971, "structure_is_from": "our own calculations"}, {"formula": "Sb", "share_of_atoms": 0.091}], "energy_above_that_mixture_meV_per_atom": 8}, "notes_on_the_results": {"notes": ["Through its 4 O, each La shares edges with 4 La, and corners with 4 La (La–O–La 115 to 134°). That count leaves out Sb.", "No lower state came from starting with parallel spins."]}, "run_times": {"relaxation_and_ground_state": ["r²SCAN single point, 4 runs (11 atoms): from 21 s (144 k-points, light settings) to 63 s (144 k-points, spin-polarised, light settings) on 4 vCPUs (AMD EPYC), summing to 2.6 min.", "r²SCAN single point (11 atoms, 400 k-points): 18 s on 16 vCPUs (AMD EPYC).", "r²SCAN relaxation, 2 runs (11 atoms): 27 s (162 k-points, 6 steps) and 44 s (400 k-points, 7 steps) on 16 vCPUs (AMD EPYC).", "r²SCAN single point with band energies (11 atoms, 192 k-points, bands at 168 k-points): 21 s on 16 vCPUs (AMD EPYC).", "r²SCAN single point with density of states (11 atoms, 80 k-points, 640-point k-mesh for the density of states): 21 s on 16 vCPUs (AMD EPYC).", "r²SCAN+SOC single point with density of states (11 atoms, 80 k-points, 640-point k-mesh for the density of states): 77 s on 16 vCPUs (AMD EPYC).", "Together these used 66 vCPU-minutes."]}}